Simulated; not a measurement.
{"formula": "Cu5SnGe", "space_group": "P4/mmm", "property": "Bader charges", "method": {"name": "r²SCAN, with Bader's analysis of the density", "program": "our DFT code", "known_error": "In our tests on over 100 crystals, our DFT code's and VASP's mean charges of an element differed by 0.01 e in the median, and by about 0.3 e at most, in perchlorates, where our DFT code's match a calculation with all the electrons."}, "notes": ["A Bader charge is not an oxidation state: in a salt it's usually smaller, and in an alloy it also counts how the atoms share the space.", "Our own script averages the atoms' charges, and gives any maximum of the density on a bond between two like atoms of a non-metal or metalloid to those atoms.", "Electrons between the atoms, as in an electride, count as an atom's unless the density has a maximum there.", "The values leave out spin–orbit coupling.", "The remaining notes are on the crystal's structure and ground state.", "r²SCAN puts grey tin, the reference for Sn, about 0.1 eV per atom too far below white tin, the metal (against the real difference in Mehl et al., arXiv:2010.07168). So a metal's formation energy can be about 0.1 eV too high for each Sn atom, as our fit to measured intermetallics also finds, with a wide scatter. That changes its energy above the hull only where elemental Sn is a competing phase."], "values": {"mean_charges_e": {"Cu": 0.0, "Sn": 0.15, "Ge": -0.16}, "mean_basin_volumes_Å3": {"Cu": 13.2, "Sn": 18.7, "Ge": 15.7}}, "structure": {"cell": {"a": 4.029, "c": 6.191}, "sites": [["Cu", "1a", 0, 0, 0], ["Cu", "4i", 0, 0.5, 0.2835], ["Sn", "1c", 0.5, 0.5, 0], ["Ge", "1b", 0, 0, 0.5]], "relaxed_in": "r²SCAN", "starting_structure": "a calculated one from the Alexandria database"}, "ground_state": {"method": "r²SCAN", "program": "our DFT code", "energy_above_hull_meV_per_atom": 81, "magnetic_order": "none"}, "run_times": {"this_property": ["Our DFT code, r²SCAN single point with Bader charges (7 atoms, 864 k-points): 33 s on 4 vCPUs (AMD EPYC)."]}}